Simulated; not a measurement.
{"formula": "CaRu2Sb2", "space_group": "I4/mmm", "property": "Mössbauer parameters", "of": {"nucleus": "121Sb"}, "method": {"name": "r²SCAN", "program": "dft", "known_error": "In our tests its isomer shifts missed 16 measured ones by 0.5 mm/s on average, and its quadrupole couplings missed 83 measured ones of various elements, three of them Sb's, by 10% in the median."}, "notes": ["The parameters are for atoms at rest. Velocities are for the γ ray of 37.13 keV. The coupling is eQVzz, for the ground level's tabulated quadrupole moment Q of −543 mb (Stone, IAEA, INDC(NDS)-0833, 2021).", "The isomer shift is against InSb, from the density at the nucleus by a straight line that is fitted to the measured shifts of 16 sites. In our tests that line put InSb itself at +0.47 mm/s, and not at zero. How well it ranks similar crystals hasn't been tested.", "Spin–orbit coupling is left out, which can move the gradients at and beside Sb. In our tests it moved some heavy elements' by next to nothing, and Bi's in Bi₂Se₃ by over half."], "structure": {"cell": {"a": 4.422, "c": 11.102}, "sites": [["Ca", "2a", 0, 0, 0], ["Ru", "4d", 0, 0.5, 0.25], ["Sb", "4e", 0, 0, 0.3668]], "relaxed_in": "r²SCAN", "starting_structure": "a calculated one from the Alexandria database"}, "values": {"sites": {"Sb": {"isomer_shift_mm_per_s": 1.72, "quadrupole_coupling_mm_per_s": -6.52, "Vzz_1e21_V_per_m2": 14.9, "asymmetry": 0, "Vzz_axis": "along c"}}}, "ground_state": {"method": "r²SCAN", "program": "dft", "energy_above_hull_meV_per_atom": 80, "magnetic_order": "none"}, "notes_on_the_results": {"notes": ["By Löwdin's projections, Sb's valence shell holds 1.51 s and 3.42 p electrons, of which the p orbital along the axis of Vzz holds 1.05 electrons, and the two across it 1.19 each on average. These counts move charge from anions to cations, so they compare only between sites with like neighbours, and to about 0.03 electron. In our tests an imbalance of under 0.2 electron followed the gradient poorly. In a few test crystals an s electron was worth about −19 mm/s of shift, and a p electron +1."]}, "run_times": {"this_property": ["r²SCAN single point with electric field gradients (5 atoms, 4,000 k-points): 11 s on 16 vCPUs (AMD EPYC).", "r²SCAN single point with electric field gradients (5 atoms, 1,600 k-points): 12 s on 4 vCPUs (AMD EPYC).", "r²SCAN single point (5 atoms, 864 k-points): 14 s on 4 vCPUs (AMD EPYC).", "Together these used 4.7 vCPU-minutes."]}}